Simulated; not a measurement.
{"formula": "CsMgPdCl6", "space_group": "C2", "property": "magnetic ground state among collinear orders", "method": {"name": "r²SCAN+rVV10", "program": "dft", "known_error": "On insulators without a U in our tests, it told rightly whether a magnet has a net moment or is an antiferromagnet in 124 of 135, missed measured ordered moments by 0.4 μB on average, and gave an order to 9 of 22 that really have none. Its competing phases and elements may have used any of our builds. Put on one zero, their energies agreed within 0.13 meV per atom in nine of ten, but about one magnetic run in fifty ended in another state."}, "notes": ["The moments are spins alone, and a site's is that within a sphere whose radius is about 0.4 of its atom's shortest bond.", "A label such as Cl3 counts that element's sites, in the structure's order.", "Without a U, the gap in r²SCAN+rVV10 of a compound with moments on an open d shell can be several times too narrow."], "caution": "Some of these results are doubtful; see the notes after them.", "values": {"magnetic_order": "ferromagnetic", "kind_of_order_is_decided_in_this_method": false, "net_moment_μB_per_formula_unit": 1.0, "magnetisation_T": 0.043, "site_moments_μB": {"Pd": 0.54, "Cl3": 0.14}, "list_of_orders": [{"order": "spins opposed in none of the Pd–Pd pairs at 6.23 Å and all at 7.86 Å", "energy_meV_per_magnetic_atom": 0.0}, {"order": "parallel spins", "energy_meV_per_magnetic_atom": 0}, {"order": "spins opposed in all of the Pd–Pd pairs at 6.23 Å and none at 7.86 Å", "energy_meV_per_magnetic_atom": 0.3}, {"order": "spins opposed in all of the Pd–Pd pairs at 6.23 Å and all at 7.86 Å", "energy_meV_per_magnetic_atom": 0.3}]}, "structure": {"cell": {"a": 6.449, "b": 10.669, "c": 7.86, "beta": 92.43}, "sites": [["Cs", "2a", 0, 0, 0], ["Mg", "2b", 0, 0.6646, 0.5], ["Pd", "2b", 0, 0.3224, 0.5], ["Cl", "4c", 0.1412, 0.4817, 0.6716], ["Cl", "4c", 0.1761, 0.171, 0.6682], ["Cl", "4c", 0.1875, 0.806, 0.6946]], "relaxed_in": "r²SCAN+rVV10", "starting_structure": "a calculated one from the Alexandria database"}, "ground_state": {"method": "r²SCAN+rVV10", "program": "dft", "energy_above_hull_meV_per_atom": 77}, "notes_on_the_results": {"notes": ["By their coarse meshes of k-points, the list's energies can be several meV off.", "The lowest orders that were compared lie within 1 meV per magnetic atom of each other, so in this method the crystal would order only below about 10 K, if at all, unless other pairs of spins couple more strongly.", "The magnetic order is undecided, since the lowest states are too close to rank with confidence. One of them has opposed spins and no net moment, and the values are for another.", "This is the lowest state found from seven collinear starts. The list's distances and energies, per Pd, are from rougher runs with fewer k-points, on the structure relaxed from parallel spins. With the full k-points, and relaxed only where that promised a gain, the best other state lies within 0.1 meV per Pd of it. In the rougher runs, an opposed order at +0.3 meV per Pd has a gap in r²SCAN+rVV10 that is 0.07 eV wider than parallel spins'. The list leaves out further states, from +0.3 up."]}}